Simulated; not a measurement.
{"pair": "Li–F", "atomic_numbers": [3, 9], "series": ["Short-range repulsion between Li and another atom", "Short-range repulsion between F and another atom"], "about": "The energy of two neutral atoms as they're pushed together, over that of the separate atoms in the same method. It sets how an ion scatters and slows in plasma etching, sputtering and implantation. Each value is that of the lowest electronic state found with the nuclei at rest. A real collision can be too fast to stay in that state, and can eject electrons, and in a solid the neighbours change the last few eV.", "method": "All-electron calculations in PySCF, spin-unrestricted, with scalar relativity (spin-free X2C), Gaussian nuclei, density fitting and no spin–orbit coupling. The basis is Dyall's uncontracted all-electron triple-zeta one, to which we added even-tempered diffuse functions, and d and f functions in its gaps. It has no counterpoise correction. Of the functionals, r²SCAN is the main one, and only ωB97M-V has a term for dispersion.", "search": "At each distance r²SCAN searched the spins and the numbers of filled σ, π, δ and φ orbitals, in the like double-zeta basis, with real orbitals and the symmetry C2v. It moved one electron at a time, tried the neighbouring distances' configurations and orbitals, and tried opposite spins on the two atoms. The other methods ranked up to twelve of its configurations within 2 eV of its lowest, in that basis. Its own lowest few and each of theirs were then run in the triple-zeta basis, where each method gives its lowest. They all start from r²SCAN's orbitals, so they can miss a state that it puts higher or lacks, as where Hartree–Fock would part the two spins further, or slide into another of the same symmetry. No solution's stability was tested, so one may be a saddle point, and too high. For each free atom, up to eight within 2 eV were run in every method. A d-block atom was also run from every high-spin filling of its s and d orbitals, and of their hybrids. Under about 100 eV, Hartree–Fock then made a like search of its own for the pair, and gives the lower of its two results. MP2 and CCSD(T) weren't run on that search's states.", "correlated_methods": "CCSD(T) is unrestricted MP2 in the triple-zeta basis, plus the difference between CCSD(T) and MP2 in the double-zeta one, without its highest empty orbitals. For the pair it's the lowest over the configurations that are lowest in r²SCAN, ωB97M-V or MP2. A run with an amplitude over 0.6 has broken down, and isn't counted, for the pair or for an atom. CCSD(T) also needs the same Hartree–Fock determinant in both bases. So under 100 eV it isn't given where a jump in the difference between their MP2 correlation energies suggests otherwise, as at about 0.2% of points. MP2 and CCSD(T) correlate all 12 electrons.", "formulas": "ZBL, Kr–C and Molière aren't calculations of this pair. They're the general screened Coulomb formulas that simulators of sputtering and implantation use, with the last two on Firsov's screening length, as in SDTrimSP's manual (Mutzke et al., report IPP 2019-02).", "numerical_checks": "A sample of 89 pairs was searched again, about twice as widely. Atoms with open d shells are the hardest to search, and there is one such atom in 39 of those pairs, and two in 14. Of the sample's 1845 distances, the second search was over 0.05 eV lower at 5 (at worst by 0.08 eV, for Mg–La at 2.2 Å, or 4% of its energy of 2.11 eV), and the first at 4 (at worst by 0.12 eV, for Br–Zr at 2 Å, or 7.1% of its energy of -1.67 eV). At 24 test geometries of 12 pairs, a much finer grid, exact integrals on the same density, and dropping fewer nearly dependent functions each moved r²SCAN's repulsion by at most 0.004 eV, and at most 0.7%.", "lab_check": "This sort of pair hasn't been checked against measurements, which we have only for pairs of noble gases. Pairs of noble gases missed our check against 26 curves of 14 pairs, which were fitted to the scattering of fast beams between 1954 and 1974, and mostly come from one review (Leonas, Sov. Phys. Usp. 15, 266 (1973)). At the middles of those curves, from 0.4 to 78 eV, r²SCAN's closest approach is off by a mean 5.4% (the mark was 5%, the signed mean is +3.7% and the worst 13%), CCSD(T)'s by 5.4% and the ZBL formula's by 9.7%. In its changes between pairs, of a mean 0.61 Å, r²SCAN is off by 21% (the mark was a third), with the right sign in 219 of the 222 over 0.1 Å.", "doubts": ["Some of these results are doubtful; see the notes after them."], "free_atoms_in_r²SCAN": {"Li": {"spin": 1, "highest_filled_level_eV": -3.26}, "F": {"spin": 1, "highest_filled_level_eV": -10.77}}, "energies_eV": [{"distance_Å": 0.05, "r²SCAN": 5698.4, "LDA": 5699.0, "PBE0": 5698.7, "ωB97M-V": 5698.4, "Hartree–Fock": 5700.4, "MP2": 5698.4, "CCSD(T)": 5698.5, "ZBL": 5590.6, "Kr–C": 5871.6, "Molière": 5595.5}, {"distance_Å": 0.07, "r²SCAN": 3666.8, "LDA": 3666.2, "PBE0": 3667.3, "ωB97M-V": 3667.3, "Hartree–Fock": 3669.2, "MP2": 3667.2, "CCSD(T)": 3667.3, "ZBL": 3564.3, "Kr–C": 3786.1, "Molière": 3600.5}, {"distance_Å": 0.1, "r²SCAN": 2222.4, "LDA": 2220.9, "PBE0": 2223.0, "ωB97M-V": 2223.5, "Hartree–Fock": 2225.1, "MP2": 2223.5, "CCSD(T)": 2223.4, "ZBL": 2133.0, "Kr–C": 2295.0, "Molière": 2185.4}, {"distance_Å": 0.125, "r²SCAN": 1582.4, "LDA": 1580.6, "PBE0": 1583.0, "ωB97M-V": 1583.5, "Hartree–Fock": 1585.0, "MP2": 1583.6, "CCSD(T)": 1583.4, "ZBL": 1511.9, "Kr–C": 1641.2, "Molière": 1566.0}, {"distance_Å": 0.15, "r²SCAN": 1172.3, "LDA": 1170.4, "PBE0": 1172.7, "ωB97M-V": 1173.2, "Hartree–Fock": 1174.6, "MP2": 1173.3, "CCSD(T)": 1173.1, "ZBL": 1123.7, "Kr–C": 1230.3, "Molière": 1175.9}, {"distance_Å": 0.2, "r²SCAN": 690.5, "LDA": 688.7, "PBE0": 690.7, "ωB97M-V": 691.0, "Hartree–Fock": 692.4, "MP2": 690.8, "CCSD(T)": 690.8, "ZBL": 680.2, "Kr–C": 758.6, "Molière": 726.7}, {"distance_Å": 0.25, "r²SCAN": 433.2, "LDA": 431.4, "PBE0": 433.2, "ωB97M-V": 433.3, "Hartree–Fock": 434.6, "MP2": 433.2, "CCSD(T)": 433.2, "ZBL": 445.5, "Kr–C": 507.4, "Molière": 487.4}, {"distance_Å": 0.3, "r²SCAN": 285.3, "LDA": 283.4, "PBE0": 285.2, "ωB97M-V": 285.3, "Hartree–Fock": 286.4, "MP2": 285.1, "CCSD(T)": 285.1, "ZBL": 307.2, "Kr–C": 358.0, "Molière": 345.7}, {"distance_Å": 0.35, "r²SCAN": 196.4, "LDA": 194.3, "PBE0": 196.1, "ωB97M-V": 196.2, "Hartree–Fock": 197.3, "MP2": 196.1, "CCSD(T)": 196.1, "ZBL": 219.8, "Kr–C": 262.4, "Molière": 255.5}, {"distance_Å": 0.4, "r²SCAN": 140.9, "LDA": 138.7, "PBE0": 140.6, "ωB97M-V": 140.6, "Hartree–Fock": 141.9, "MP2": 140.6, "CCSD(T)": 140.6, "ZBL": 161.8, "Kr–C": 197.8, "Molière": 195.0}, {"distance_Å": 0.45, "r²SCAN": 105.4, "LDA": 103.1, "PBE0": 105.0, "ωB97M-V": 105.1, "Hartree–Fock": 106.5, "MP2": 105.2, "CCSD(T)": 105.1, "ZBL": 121.9, "Kr–C": 152.3, "Molière": 152.7}, {"distance_Å": 0.5, "r²SCAN": 81.96, "LDA": 79.51, "PBE0": 81.57, "ωB97M-V": 81.58, "Hartree–Fock": 83.22, "MP2": 81.86, "CCSD(T)": 81.76, "ZBL": 93.55, "Kr–C": 119.4, "Molière": 122.0}, {"distance_Å": 0.6, "r²SCAN": 52.95, "LDA": 50.46, "PBE0": 52.85, "ωB97M-V": 52.82, "Hartree–Fock": 55.65, "MP2": 53.63, "CCSD(T)": 53.47, "ZBL": 57.71, "Kr–C": 76.4, "Molière": 81.48}, {"distance_Å": 0.7, "r²SCAN": 32.84, "LDA": 30.62, "PBE0": 32.9, "ωB97M-V": 32.86, "Hartree–Fock": 35.81, "MP2": 33.16, "CCSD(T)": 33.39, "ZBL": 37.36, "Kr–C": 50.96, "Molière": 56.9}, {"distance_Å": 0.8, "r²SCAN": 18.19, "LDA": 16.34, "PBE0": 18.18, "ωB97M-V": 18.13, "Hartree–Fock": 20.94, "MP2": 18.25, "CCSD(T)": 18.51, "ZBL": 25.09, "Kr–C": 35.11, "Molière": 40.97}, {"distance_Å": 0.9, "r²SCAN": 8.383, "LDA": 6.825, "PBE0": 8.349, "ωB97M-V": 8.248, "Hartree–Fock": 10.59, "MP2": 8.205, "CCSD(T)": 8.457, "ZBL": 17.34, "Kr–C": 24.82, "Molière": 30.15}, {"distance_Å": 1.0, "r²SCAN": 2.208, "LDA": 0.857, "PBE0": 2.202, "ωB97M-V": 2.064, "Hartree–Fock": 4.202, "MP2": 1.937, "CCSD(T)": 2.185, "ZBL": 12.27, "Kr–C": 17.94, "Molière": 22.54}, {"distance_Å": 1.1, "r²SCAN": -1.527, "LDA": -2.737, "PBE0": -1.497, "ωB97M-V": -1.663, "Hartree–Fock": 0.383, "MP2": -1.833, "CCSD(T)": -1.582, "ZBL": 8.844, "Kr–C": 13.2, "Molière": 17.06}, {"distance_Å": 1.2, "r²SCAN": -3.711, "LDA": -4.821, "PBE0": -3.648, "ωB97M-V": -3.837, "Hartree–Fock": -1.828, "MP2": -4.031, "CCSD(T)": -3.775, "ZBL": 6.476, "Kr–C": 9.862, "Molière": 13.03}], "closest_approach": {"about": "The turning point of a head-on collision with that energy in the centre-of-mass frame, by interpolating each method's energies.", "values": [{"energy_eV": 1, "distance_Å": {"r²SCAN": 1.027, "LDA": 0.997, "PBE0": 1.027, "ωB97M-V": 1.024, "Hartree–Fock": 1.08, "MP2": 1.02, "CCSD(T)": 1.026, "ZBL": 1.894, "Kr–C": 2.136, "Molière": 2.268}, "formulas'_errors_in_%_of_r²SCAN's_distance": {"ZBL": 84.4, "Kr–C": 108.0, "Molière": 120.9}, "of_the_methods_but_Hartree–Fock": {"spread_in_%_of_r²SCAN's_distance": 2.9, "against_ZBL": "all stop the atoms closer together"}}, {"energy_eV": 3, "distance_Å": {"r²SCAN": 0.984, "LDA": 0.958, "PBE0": 0.984, "ωB97M-V": 0.981, "Hartree–Fock": 1.026, "MP2": 0.979, "CCSD(T)": 0.984, "ZBL": 1.466, "Kr–C": 1.657, "Molière": 1.791}, "formulas'_errors_in_%_of_r²SCAN's_distance": {"ZBL": 49.0, "Kr–C": 68.4, "Molière": 82.0}, "of_the_methods_but_Hartree–Fock": {"spread_in_%_of_r²SCAN's_distance": 2.6, "against_ZBL": "all stop the atoms closer together"}}, {"energy_eV": 10, "distance_Å": {"r²SCAN": 0.88, "LDA": 0.861, "PBE0": 0.88, "ωB97M-V": 0.879, "Hartree–Fock": 0.907, "MP2": 0.878, "CCSD(T)": 0.881, "ZBL": 1.062, "Kr–C": 1.195, "Molière": 1.301}, "formulas'_errors_in_%_of_r²SCAN's_distance": {"ZBL": 20.7, "Kr–C": 35.8, "Molière": 47.9}, "of_the_methods_but_Hartree–Fock": {"spread_in_%_of_r²SCAN's_distance": 2.3, "against_ZBL": "all stop the atoms closer together"}}, {"energy_eV": 30, "distance_Å": {"r²SCAN": 0.717, "LDA": 0.704, "PBE0": 0.717, "ωB97M-V": 0.717, "Hartree–Fock": 0.735, "MP2": 0.719, "CCSD(T)": 0.72, "ZBL": 0.754, "Kr–C": 0.845, "Molière": 0.902}, "formulas'_errors_in_%_of_r²SCAN's_distance": {"ZBL": 5.2, "Kr–C": 17.8, "Molière": 25.8}, "of_the_methods_but_Hartree–Fock": {"spread_in_%_of_r²SCAN's_distance": 2.3, "against_ZBL": "all stop the atoms closer together"}}, {"energy_eV": 100, "distance_Å": {"r²SCAN": 0.46, "LDA": 0.4555, "PBE0": 0.4592, "ωB97M-V": 0.4593, "Hartree–Fock": 0.462, "MP2": 0.4595, "CCSD(T)": 0.4594, "ZBL": 0.4871, "Kr–C": 0.538, "Molière": 0.548}, "formulas'_errors_in_%_of_r²SCAN's_distance": {"ZBL": 5.9, "Kr–C": 17.1, "Molière": 19.0}, "of_the_methods_but_Hartree–Fock": {"spread_in_%_of_r²SCAN's_distance": 1.0, "against_ZBL": "all stop the atoms closer together"}}, {"energy_eV": 300, "distance_Å": {"r²SCAN": 0.2937, "LDA": 0.2929, "PBE0": 0.2936, "ωB97M-V": 0.2937, "Hartree–Fock": 0.2941, "MP2": 0.2936, "CCSD(T)": 0.2936, "ZBL": 0.3034, "Kr–C": 0.3278, "Molière": 0.3227}, "formulas'_errors_in_%_of_r²SCAN's_distance": {"ZBL": 3.3, "Kr–C": 11.6, "Molière": 9.9}, "of_the_methods_but_Hartree–Fock": {"spread_in_%_of_r²SCAN's_distance": 0.3, "against_ZBL": "all stop the atoms closer together"}}, {"energy_eV": 1000, "distance_Å": {"r²SCAN": 0.1642, "LDA": 0.164, "PBE0": 0.1642, "ωB97M-V": 0.1642, "Hartree–Fock": 0.1644, "MP2": 0.1642, "CCSD(T)": 0.1642, "ZBL": 0.1607, "Kr–C": 0.1701, "Molière": 0.1657}, "formulas'_errors_in_%_of_r²SCAN's_distance": {"ZBL": -2.1, "Kr–C": 3.6, "Molière": 0.9}, "of_the_methods_but_Hartree–Fock": {"spread_in_%_of_r²SCAN's_distance": 0.1, "against_ZBL": "all stop the atoms farther apart"}}, {"energy_eV": 3000, "distance_Å": {"r²SCAN": 0.081, "LDA": 0.081, "PBE0": 0.081, "ωB97M-V": 0.081, "Hartree–Fock": 0.0811, "MP2": 0.081, "CCSD(T)": 0.081, "ZBL": 0.0792, "Kr–C": 0.0829, "Molière": 0.08}, "formulas'_errors_in_%_of_r²SCAN's_distance": {"ZBL": -2.3, "Kr–C": 2.3, "Molière": -1.3}, "of_the_methods_but_Hartree–Fock": {"spread_in_%_of_r²SCAN's_distance": 0.0, "against_ZBL": "all stop the atoms farther apart"}}]}, "momentum_transfer_cross_section": {"about": "The classical scattering integral of 1 − cos θ over the impact area, at that energy in the centre-of-mass frame, by our own quadrature. A calculated curve counts only where it's positive, so the pair's attraction is left out. The nuclear stopping is the energy that the moving atom loses to one at rest, integrated over the impact area, and so is that area times half its loss in a head-on collision. It's for the elements' mean masses, and leaves out electronic stopping.", "values": [{"energy_eV": 100, "area_Å²": {"r²SCAN": 0.961, "LDA": 0.932, "PBE0": 0.959, "ωB97M-V": 0.959, "Hartree–Fock": 0.989, "MP2": 0.966, "CCSD(T)": 0.965, "ZBL": 1.01, "Kr–C": 1.26, "Molière": 1.36}, "formulas'_errors_in_%_of_r²SCAN's_area": {"ZBL": 5.6, "Kr–C": 30.8, "Molière": 42.1}, "nuclear_stopping": {"Li on F": {"energy_in_the_laboratory_eV": 137, "eV_Å²": {"r²SCAN": 51.4, "ZBL": 54.3}}, "F on Li": {"energy_in_the_laboratory_eV": 374, "eV_Å²": {"r²SCAN": 141.0, "ZBL": 149.0}}}}, {"energy_eV": 300, "area_Å²": {"r²SCAN": 0.392, "LDA": 0.388, "PBE0": 0.392, "ωB97M-V": 0.392, "Hartree–Fock": 0.395, "MP2": 0.392, "CCSD(T)": 0.392, "ZBL": 0.424, "Kr–C": 0.508, "Molière": 0.51}, "formulas'_errors_in_%_of_r²SCAN's_area": {"ZBL": 8.2, "Kr–C": 29.5, "Molière": 29.9}, "nuclear_stopping": {"Li on F": {"energy_in_the_laboratory_eV": 410, "eV_Å²": {"r²SCAN": 63.0, "ZBL": 68.1}}, "F on Li": {"energy_in_the_laboratory_eV": 1121, "eV_Å²": {"r²SCAN": 172.0, "ZBL": 186.0}}}}, {"energy_eV": 1000, "area_Å²": {"r²SCAN": 0.135, "LDA": 0.134, "PBE0": 0.135, "ωB97M-V": 0.135, "Hartree–Fock": 0.135, "MP2": 0.135, "CCSD(T)": 0.135, "ZBL": 0.135, "Kr–C": 0.155, "Molière": 0.149}, "formulas'_errors_in_%_of_r²SCAN's_area": {"ZBL": 0.5, "Kr–C": 15.1, "Molière": 10.6}, "nuclear_stopping": {"Li on F": {"energy_in_the_laboratory_eV": 1365, "eV_Å²": {"r²SCAN": 72.1, "ZBL": 72.5}}, "F on Li": {"energy_in_the_laboratory_eV": 3738, "eV_Å²": {"r²SCAN": 197.0, "ZBL": 198.0}}}}, {"energy_eV": 3000, "area_Å²": {"r²SCAN": 0.0403, "LDA": 0.0402, "PBE0": 0.0403, "ωB97M-V": 0.0403, "Hartree–Fock": 0.0403, "MP2": 0.0403, "CCSD(T)": 0.0403, "ZBL": 0.0386, "Kr–C": 0.0431, "Molière": 0.0407}, "formulas'_errors_in_%_of_r²SCAN's_area": {"ZBL": -4.2, "Kr–C": 7.0, "Molière": 0.9}, "nuclear_stopping": {"Li on F": {"energy_in_the_laboratory_eV": 4096, "eV_Å²": {"r²SCAN": 64.6, "ZBL": 62.0}}, "F on Li": {"energy_in_the_laboratory_eV": 11213, "eV_Å²": {"r²SCAN": 177.0, "ZBL": 170.0}}}}]}, "electronic_states": {"about": "In r²SCAN. The screening is the energy as a share of the bare nuclei's repulsion. The spin is the excess of electrons with one spin over those with the other, or 2S. Where S² is well over S(S + 1), the determinant mixes several spin states, and its spin needn't be the true ground state's. Other methods' spins are given where their lowest configuration's differs. A dipole is positive if the second atom's end is. The next configuration's energy is over the lowest's, and is given only where one that was run lies within 1 eV. It has to differ in its numbers of σ, π, δ or φ electrons, or of doubly filled orbitals.", "values": [{"distance_Å": 0.05, "screening": 0.733, "electrons": "8 σ, 4 π", "spin": 0, "S²": 0.0, "highest_filled_level_eV": -4.59, "dipole_D": 0.31, "starts_tried": 7}, {"distance_Å": 0.07, "screening": 0.66, "electrons": "8 σ, 4 π", "spin": 0, "S²": 0.08, "highest_filled_level_eV": -4.47, "dipole_D": 0.68, "starts_tried": 8}, {"distance_Å": 0.1, "screening": 0.572, "electrons": "8 σ, 4 π", "spin": 0, "S²": 0.34, "highest_filled_level_eV": -4.27, "dipole_D": 1.09, "next_configuration_eV": 0.82, "starts_tried": 8}, {"distance_Å": 0.125, "screening": 0.509, "electrons": "8 σ, 4 π", "spin": 0, "S²": 0.4, "highest_filled_level_eV": -4.08, "dipole_D": 1.61, "next_configuration_eV": 0.65, "starts_tried": 8}, {"distance_Å": 0.15, "screening": 0.452, "electrons": "8 σ, 4 π", "spin": 0, "S²": 0.28, "highest_filled_level_eV": -3.93, "dipole_D": 2.86, "next_configuration_eV": 0.65, "starts_tried": 8}, {"distance_Å": 0.2, "screening": 0.355, "electrons": "8 σ, 4 π", "spin": 0, "S²": 0.0, "highest_filled_level_eV": -3.74, "dipole_D": 5.28, "starts_tried": 8}, {"distance_Å": 0.25, "screening": 0.279, "electrons": "8 σ, 4 π", "spin": 0, "S²": 0.0, "highest_filled_level_eV": -3.76, "dipole_D": 5.39, "starts_tried": 8}, {"distance_Å": 0.3, "screening": 0.22, "electrons": "8 σ, 4 π", "spin": 0, "S²": 0.0, "highest_filled_level_eV": -3.86, "dipole_D": 5.25, "starts_tried": 8}, {"distance_Å": 0.35, "screening": 0.177, "electrons": "8 σ, 4 π", "spin": 0, "S²": 0.0, "highest_filled_level_eV": -3.97, "dipole_D": 5.1, "starts_tried": 8}, {"distance_Å": 0.4, "screening": 0.145, "electrons": "8 σ, 4 π", "spin": 0, "S²": 0.0, "highest_filled_level_eV": -4.05, "dipole_D": 4.95, "starts_tried": 8}, {"distance_Å": 0.45, "screening": 0.122, "electrons": "8 σ, 4 π", "spin": 0, "S²": 0.0, "highest_filled_level_eV": -4.1, "dipole_D": 4.81, "starts_tried": 8}, {"distance_Å": 0.5, "screening": 0.105, "electrons": "8 σ, 4 π", "spin": 0, "S²": 0.0, "highest_filled_level_eV": -4.12, "dipole_D": 4.6, "starts_tried": 6}, {"distance_Å": 0.6, "screening": 0.0817, "electrons": "8 σ, 4 π", "spin": 0, "S²": 0.0, "highest_filled_level_eV": -3.87, "dipole_D": 3.25, "starts_tried": 6}, {"distance_Å": 0.7, "screening": 0.0591, "electrons": "8 σ, 4 π", "spin": 0, "S²": 0.0, "highest_filled_level_eV": -3.87, "dipole_D": 0.74, "starts_tried": 6}, {"distance_Å": 0.8, "screening": 0.0374, "electrons": "8 σ, 4 π", "spin": 0, "S²": 0.0, "highest_filled_level_eV": -4.65, "dipole_D": -1.57, "starts_tried": 5}, {"distance_Å": 0.9, "screening": 0.0194, "electrons": "8 σ, 4 π", "spin": 0, "S²": 0.0, "highest_filled_level_eV": -5.62, "dipole_D": -2.93, "starts_tried": 5}, {"distance_Å": 1.0, "screening": 0.00568, "electrons": "8 σ, 4 π", "spin": 0, "S²": 0.0, "highest_filled_level_eV": -6.37, "dipole_D": -3.68, "starts_tried": 5}, {"distance_Å": 1.1, "screening": -0.00432, "electrons": "8 σ, 4 π", "spin": 0, "S²": 0.0, "highest_filled_level_eV": -6.8, "dipole_D": -4.21, "starts_tried": 5}, {"distance_Å": 1.2, "screening": -0.0115, "electrons": "8 σ, 4 π", "spin": 0, "S²": 0.0, "highest_filled_level_eV": -6.99, "dipole_D": -4.67, "starts_tried": 5}]}, "convergence_with_the_basis": [{"distance_Å": 0.07, "r²SCAN_eV": {"double_zeta": 3668.4, "triple_zeta": 3666.8, "quadruple_zeta": 3666.6}, "triple_over_quadruple_in_%": 0.0}, {"distance_Å": 0.3, "r²SCAN_eV": {"double_zeta": 286.7, "triple_zeta": 285.3, "quadruple_zeta": 285.3}, "triple_over_quadruple_in_%": 0.0}, {"distance_Å": 0.7, "r²SCAN_eV": {"double_zeta": 33.1, "triple_zeta": 32.84, "quadruple_zeta": 32.82}, "triple_over_quadruple_in_%": 0.0}, {"distance_Å": 1.0, "r²SCAN_eV": {"double_zeta": 2.257, "triple_zeta": 2.208, "quadruple_zeta": 2.207}, "triple_over_quadruple_in_%": 0.1}], "against_VASP": {"about": "How close VASP's PAW files can come. These are other runs than those above: r²SCAN without spin and with Fermi smearing of 0.3 eV, for the pair and its atoms, so that both codes treat spin and occupations alike. The values are free energies. VASP had its PBE-made files, a cubic box of 11 Å and the stated cutoff. Its error is against PySCF with all electrons, and includes those of its frozen cores, its overlapping spheres, its cutoff and its box, and that of PySCF's basis. The box's reached 3.5% in tests with Cs, at 3 eV. VASP's error is given as a percentage only where the all-electron repulsion is over 3 eV. A null is a run that didn't converge or finish, as VASP's may not where its spheres overlap far.", "values": [{"distance_Å": 0.35, "all_electrons_eV": 195.8, "VASP_eV": {"Li and F at 400 eV": 121.4, "Li_sv and F at 500 eV": 135.3, "Li_AE_GW and F_h_GW at 900 eV": 261.8}, "error_in_%": {"Li and F at 400 eV": -38.0, "Li_sv and F at 500 eV": -30.9, "Li_AE_GW and F_h_GW at 900 eV": 33.7}}, {"distance_Å": 0.4, "all_electrons_eV": 140.4, "VASP_eV": {"Li and F at 400 eV": 89.48, "Li_sv and F at 500 eV": 48.21, "Li_AE_GW and F_h_GW at 900 eV": 183.4}, "error_in_%": {"Li and F at 400 eV": -36.3, "Li_sv and F at 500 eV": -65.7, "Li_AE_GW and F_h_GW at 900 eV": 30.7}}, {"distance_Å": 0.45, "all_electrons_eV": 104.9, "VASP_eV": {"Li and F at 400 eV": 66.5, "Li_sv and F at 500 eV": -9.273, "Li_AE_GW and F_h_GW at 900 eV": 130.4}, "error_in_%": {"Li and F at 400 eV": -36.6, "Li_sv and F at 500 eV": -108.8, "Li_AE_GW and F_h_GW at 900 eV": 24.3}}, {"distance_Å": 0.5, "all_electrons_eV": 81.41, "VASP_eV": {"Li and F at 400 eV": 49.87, "Li_sv and F at 500 eV": -42.01, "Li_AE_GW and F_h_GW at 900 eV": 94.81}, "error_in_%": {"Li and F at 400 eV": -38.7, "Li_sv and F at 500 eV": -151.6, "Li_AE_GW and F_h_GW at 900 eV": 16.5}}, {"distance_Å": 0.6, "all_electrons_eV": 52.4, "VASP_eV": {"Li and F at 400 eV": 29.02, "Li_sv and F at 500 eV": -52.07, "Li_AE_GW and F_h_GW at 900 eV": 53.99}, "error_in_%": {"Li and F at 400 eV": -44.6, "Li_sv and F at 500 eV": -199.4, "Li_AE_GW and F_h_GW at 900 eV": 3.0}}, {"distance_Å": 0.7, "all_electrons_eV": 32.29, "VASP_eV": {"Li and F at 400 eV": 17.57, "Li_sv and F at 500 eV": -22.44, "Li_AE_GW and F_h_GW at 900 eV": 31.75}, "error_in_%": {"Li and F at 400 eV": -45.6, "Li_sv and F at 500 eV": -169.5, "Li_AE_GW and F_h_GW at 900 eV": -1.7}}, {"distance_Å": 0.8, "all_electrons_eV": 17.65, "VASP_eV": {"Li and F at 400 eV": 10.35, "Li_sv and F at 500 eV": 5.341, "Li_AE_GW and F_h_GW at 900 eV": 17.48}, "error_in_%": {"Li and F at 400 eV": -41.3, "Li_sv and F at 500 eV": -69.7, "Li_AE_GW and F_h_GW at 900 eV": -0.9}}, {"distance_Å": 0.9, "all_electrons_eV": 7.84, "VASP_eV": {"Li and F at 400 eV": 5.044, "Li_sv and F at 500 eV": 9.253, "Li_AE_GW and F_h_GW at 900 eV": 7.932}, "error_in_%": {"Li and F at 400 eV": -35.7, "Li_sv and F at 500 eV": 18.0, "Li_AE_GW and F_h_GW at 900 eV": 1.2}}, {"distance_Å": 1.0, "all_electrons_eV": 1.665, "VASP_eV": {"Li and F at 400 eV": 0.951, "Li_sv and F at 500 eV": 3.922, "Li_AE_GW and F_h_GW at 900 eV": 1.804}}, {"distance_Å": 1.1, "all_electrons_eV": -2.07, "VASP_eV": {"Li and F at 400 eV": -2.064, "Li_sv and F at 500 eV": -0.741, "Li_AE_GW and F_h_GW at 900 eV": -1.946}}, {"distance_Å": 1.2, "all_electrons_eV": -4.254, "VASP_eV": {"Li and F at 400 eV": -4.103, "Li_sv and F at 500 eV": -3.644, "Li_AE_GW and F_h_GW at 900 eV": -4.152}}, {"distance_Å": 1.3, "all_electrons_eV": -5.471, "VASP_eV": {"Li and F at 400 eV": -5.343, "Li_sv and F at 500 eV": -5.222, "Li_AE_GW and F_h_GW at 900 eV": -5.394}}, {"distance_Å": 1.4, "all_electrons_eV": -6.094, "VASP_eV": {"Li and F at 400 eV": -6.008, "Li_sv and F at 500 eV": -6.001, "Li_AE_GW and F_h_GW at 900 eV": -6.037}}, {"distance_Å": 1.5, "all_electrons_eV": -6.351, "VASP_eV": {"Li and F at 400 eV": -6.296, "Li_sv and F at 500 eV": -6.324, "Li_AE_GW and F_h_GW at 900 eV": -6.31}}]}, "notes_on_the_results": {"doubts": ["At 0.1, 0.125, 0.15 Å a coupled-cluster amplitude is over 0.25, so one determinant describes the pair poorly, and MP2 and CCSD(T) are less sure there."]}, "run_times": ["a free atom's levels in PySCF, in r²SCAN and then Hartree–Fock, to choose its frozen core, 2 runs (1 atoms): 3 s each on 16 vCPUs (AMD EPYC).", "all-electron runs of a free atom in PySCF: a search of its configurations in r²SCAN, and then LDA, PBE0, ωB97M-V, Hartree–Fock, MP2 and CCSD(T), 2 runs (1 atoms): 5 to 7 s each on 16 vCPUs (AMD EPYC).", "all-electron runs of the pair at each distance in PySCF: a search of its configurations in r²SCAN, and then LDA, PBE0, ωB97M-V, Hartree–Fock, MP2 and CCSD(T) (2 atoms): 144 s on 16 vCPUs (AMD EPYC).", "a search of the pair's configurations, in all-electron Hartree–Fock in PySCF (2 atoms): 19 s on 16 vCPUs (Intel Xeon).", "all-electron r²SCAN single points without spin in PySCF, of the pair and its atoms (2 atoms): 12 s on 16 vCPUs (AMD EPYC)."]}